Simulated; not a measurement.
{"formula": "C6H12N2O4", "space_group": "P2_1", "property": "band gap", "method": {"name": "HSE06, without phonons or spin–orbit coupling, but for the values that name the coupling", "program": "dft", "known_error": "In our tests on crystals of molecules or rare-gas atoms, HSE06's gap was 2 to 4.6 eV narrower than our G₀W₀'s and 3.8 narrower than one measured band gap, though 0.3 above one edge of absorption."}, "notes": ["Coordinates of k are in the reciprocal axes of the conventional cell."], "structure": {"cell": {"a": 4.778, "b": 14.662, "c": 5.911, "beta": 109.58}, "sites": [["C", "2a", 0.0273, 0, 0.2297], ["C", "2a", 0.2604, 0.467, 0.9559], ["C", "2a", 0.3069, 0.2882, 0.5539], ["C", "2a", 0.3383, 0.2516, 0.3206], ["C", "2a", 0.3944, 0.5417, 0.1436], ["C", "2a", 0.4257, 0.3272, 0.1809], ["H", "2a", 0.014, 0.5562, 0.6651], ["H", "2a", 0.0052, 0.3756, 0.0886], ["H", "2a", 0.1327, 0.9457, 0.3553], ["H", "2a", 0.1826, 0.0233, 0.1419], ["H", "2a", 0.1244, 0.223, 0.2111], ["H", "2a", 0.1845, 0.3523, 0.5146], ["H", "2a", 0.2248, 0.7046, 0.5362], ["H", "2a", 0.2895, 0.1808, 0.7521], ["H", "2a", 0.4227, 0.4518, 0.8675], ["H", "2a", 0.4333, 0.6492, 0.7878], ["H", "2a", 0.4691, 0.6257, 0.5188], ["H", "2a", 0.4713, 0.8015, 0.3157], ["O", "2a", 0.1486, 0.2265, 0.6487], ["O", "2a", 0.3161, 0.8338, 0.819], ["O", "2a", 0.4049, 0.5299, 0.3543], ["O", "2a", 0.4832, 0.613, 0.0646], ["N", "2a", 0.2064, 0.3842, 0.0672], ["N", "2a", 0.4354, 0.6789, 0.627]], "relaxed_in": "r²SCAN+rVV10", "starting_structure": "a measured one from the Crystallography Open Database"}, "values": {"band_gap_eV": 6.21, "gap_type": "direct", "valence_top_at": "zone-boundary point k = (0, 0, 0.5)", "conduction_bottom_at": "zone-boundary point k = (0, 0, 0.5)", "least_direct_gap_eV": 6.21, "band_gap_with_spin_orbit_eV": 6.21}, "ground_state": {"method": "r²SCAN+rVV10", "program": "dft", "energy_above_hull_meV_per_atom": 123, "band_gap_eV": 5.03, "magnetic_order": "none"}, "notes_on_the_results": {"notes": ["Spin–orbit coupling doesn't change the gap in r²SCAN on this structure, and so is taken not to change HSE06's."]}, "run_times": {"this_property": ["HSE06 single point with band energies (48 atoms, 16 k-points, bands at 5 k-points): 58 s on 16 vCPUs (Intel Xeon).", "r²SCAN single point (48 atoms, 24 k-points): 37 s on 4 vCPUs (Intel Xeon).", "r²SCAN single point (48 atoms, 112 k-points): 38 s on 16 vCPUs (Intel Xeon).", "r²SCAN single point with band energies, 3 runs (48 atoms, 24 k-points): from 13 s (bands at 32 k-points) to 31 s (bands at 79 k-points) on 16 vCPUs (Intel Xeon), summing to 57 s.", "r²SCAN+SOC single point with band energies (48 atoms, 24 k-points, with a search for the band edges over many further k-points): 2.5 min on 16 vCPUs (Intel Xeon).", "Together these used 84 vCPU-minutes.", "Of these, the runs added for a study of the band edges with spin–orbit coupling (methods run: r²SCAN, r²SCAN+SOC) used 69 vCPU-minutes.", "A calculation may also rest on runs that weren't added for it."]}}